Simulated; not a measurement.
{"formula": "Pt3P2S8", "space_group": "P-3m1", "property": "refractive index and optical absorption", "method": {"name": "r²SCAN with spin–orbit coupling, by independent particles, with the shift that would give HSE06's gap without the coupling, and without excitons, local fields or phonons", "program": "dft", "known_error": "In our tests it missed 15 measured gaps of compounds of Tl, Pb or Bi by 0.4 eV on average, mostly too low, and eight refractive indices were 4% too high."}, "notes": ["Each transition is smeared by 0.1 eV, which limits how well an onset is placed.", "Local fields would lower the index and the absorption most for light polarised perpendicular to its layers. In our tests on four layered semiconductors, that index less the one within the layers was 0.2 to 0.6 too high, so a large birefringence may be half the real one, and a small one many times too small or of the wrong sign.", "The onsets share the error of HSE06's gap. In our tests on nine compounds of Pd, Pt or Ir without moments, none an oxide, fluoride or chloride, HSE06 missed the measured gap by 0.3 eV on average, either way.", "The remaining notes are on the crystal's structure and ground state.", "The gap in r²SCAN+rVV10 is typically 20 to 30% too narrow, by our tests.", "With spin–orbit coupling a gap in r²SCAN+rVV10 is usually too narrow, so it needn't be nearer the real one than the gap without."], "structure": {"cell": {"a": 6.949, "c": 7.352}, "sites": [["Pt", "3e", 0.5, 0, 0], ["P", "2d", "1/3", "2/3", 0.3327], ["S", "2d", "1/3", "2/3", 0.5918], ["S", "6i", 0.1815, 0.8185, 0.1795]], "relaxed_in": "r²SCAN+rVV10", "starting_structure": "a calculated one, made by putting other elements into a structure from the Materials Project or the Crystallography Open Database and relaxing it with the learned potential PET-OMat"}, "values": {"refractive_index_at_long_wavelengths": 2.51, "electronic_permittivity": 6.29, "refractive_index_at_589_nm": 2.69, "refractive_index_at_589_nm_by_polarisation": {"across c": 2.64, "along c": 2.78}, "birefringence_at_long_wavelengths": 0.142, "birefringence_at_589_nm": 0.134, "abbe_number": null, "onset_of_direct_absorption_at_1_per_μm_eV": 2.95, "onset_above_band_gap_eV": 0.36, "onset_of_direct_absorption_at_10_per_μm_eV": 3.3, "direct_absorption_at_589_nm_per_μm": 0, "efficiency_of_an_ideal_solar_cell_0.5_μm_thick_by_direct_absorption_percent": 6.4}, "ground_state": {"method": "r²SCAN+rVV10", "program": "dft", "energy_above_hull_meV_per_atom": 53, "magnetic_order": "none"}, "notes_on_the_results": {"notes": ["Every transition is moved up by 0.85 eV, which without the coupling would make the least direct gap 2.93 eV, as in HSE06. The coupling narrows r²SCAN's least direct gap by 0.30 eV, to 1.78 eV, which the shift makes 2.63 eV. It narrows r²SCAN's band gap by 0.29 eV, and the same change turns the 2.87 eV in HSE06 into 2.58 eV.", "Direct absorption that is under 1 per μm, but can still matter in a thick piece, begins at the least direct gap of 2.63 eV.", "The polarisations' onsets lie close together: their spread, from where one reaches 1 per μm to where all do, is 0.03 eV.", "Up to 10 eV, the mean ε₂, smoothed, has peaks of 7.2 at 3.9 eV and 7.9 at 5.2 eV.", "The mean index rises by 0.1793 from 656 to 486 nm, for an Abbe number of 9.4, which doesn't count, since the crystal absorbs at or near those wavelengths.", "Sunlight (AM1.5G) offers 5.2 mA/cm² above the band gap of 2.58 eV, of which a film 500 nm thick on a mirror, with no reflection at its front, absorbs 3.1. With only the radiative loss of a perfect absorber with that gap, a film's efficiency would be 6.4%.", "Without the coupling, by the same functional and shift, absorption would reach 1 per μm at 3.04 eV, which is 0.17 eV above its band gap of 2.87 eV; the spread between polarisations would be 0.09 eV; the index at 589 nm would be 2.67; the Abbe number would be 10.5; a film's efficiency would be 4.3%."]}, "run_times": {"this_property": ["r²SCAN single point, 2 runs (13 atoms): 5 s (36 k-points) and 10 s (135 k-points) on 4 vCPUs.", "r²SCAN single point with band energies, 4 runs (13 atoms, 36 k-points): from 6 s (bands at 18 k-points) to 16 s (bands at 39 k-points) on 4 vCPUs, summing to 39 s.", "HSE06 single point with band energies (13 atoms, 36 k-points, bands at 5 k-points): 27 s on 16 vCPUs (AMD EPYC).", "r²SCAN+SOC single point with band energies (13 atoms, 36 k-points, with a search for the band edges over many further k-points): 9 s on 16 vCPUs (AMD EPYC).", "r²SCAN+SOC single point with independent-particle optics (13 atoms, 4×4×4 k-mesh, 16×16×16 k-mesh for the optics, 144 empty bands): 20 min on 32 vCPUs (AMD EPYC).", "r²SCAN single point with independent-particle optics (13 atoms, 4×4×4 k-mesh, 16×16×16 k-mesh for the optics, 72 empty bands): 2.8 min on 16 vCPUs (AMD EPYC).", "r²SCAN single point with independent-particle optics (13 atoms, 4×4×4 k-mesh, 72 empty bands): 14 min on 4 vCPUs (AMD EPYC).", "Together these used 13 vCPU-hours."]}}